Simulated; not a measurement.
{"formula": "K4ThPu3Se8", "space_group": "R-3m", "property": "magnetic ground state among collinear orders", "method": {"name": "r²SCAN+rVV10", "program": "dft", "known_error": "On compounds of Ce, Yb and the actinides in our tests, it told rightly whether a magnet has a net moment or is an antiferromagnet in 29 of 41, and gave moments to 30 of 43 that have no magnetic order."}, "notes": ["The moments are spins alone, and a site's is that within a sphere whose radius is about 0.4 of its atom's shortest bond.", "A label such as Se1 counts that element's sites, in the structure's order.", "The values with spin–orbit coupling rest on a further run, with no atom moved and the spins started along c. All the others leave it out. A small change in an actinide's spin doesn't show that the coupling matters little.", "The polarisation is averaged over about 0.1 eV.", "A partly filled 5f shell has several states in r²SCAN, and a calculation can end in one that is up to 0.1 eV per atom above the lowest, with another gap and another ranking of the magnetic orders. In our tests, r²SCAN's volumes for metals with moments on plutonium ran from 6% too small to 10% too large.", "The moments on plutonium are the spins alone, without the orbital moment, which opposes the spin and is usually as large or larger. The real moments on plutonium, and their order, may be quite different, and in many such metals they vanish. With five 5f electrons plutonium's real moment is about 1 μB at most, and with six it is zero, so a larger spin here doesn't mean a larger real moment.", "r²SCAN+rVV10 can give a metal moments that are too large, or that the real one lacks, and can choose the wrong order."], "caution": "Some of these results are doubtful; see the notes after them.", "structure": {"cell": {"a": 8.641, "c": 22.58}, "sites": [["K", "3a", 0, 0, 0], ["K", "9e", 0.5, 0, 0], ["Th", "3b", 0, 0, 0.5], ["Pu", "9d", 0.5, 0, 0.5], ["Se", "6c", 0, 0, 0.2372], ["Se", "18h", 0.1638, 0.8362, 0.5707]], "relaxed_in": "r²SCAN+rVV10", "starting_structure": "a calculated one from the Alexandria database"}, "values": {"magnetic_order": "ferromagnetic", "kind_of_order_is_decided_in_this_method": false, "net_moment_μB_per_formula_unit": 16.0, "magnetisation_T": 0.38, "site_moments_μB": {"Th": 0.05, "Pu": 5.05, "Se1": -0.07, "Se2": -0.04}, "spin_polarisation_at_fermi_level_percent": 100, "whole_band_gap_of_the_insulating_spin_eV": 2.81, "with_spin_orbit": {"sizes_of_spin_moments_μB": {"Pu": 4.86}, "net_spin_moment_μB_per_formula_unit": 15.54}, "without_it_on_the_same_k_points": {"sizes_of_spin_moments_μB": {"Pu": 5.05}, "net_spin_moment_μB_per_formula_unit": 16.0}, "list_of_orders": [{"order": "parallel spins", "energy_meV_per_magnetic_atom": 0}, {"order": "spins opposed in none of the Pu–Pu pairs at 4.32 Å and all at 7.93 Å", "energy_meV_per_magnetic_atom": 0.5}, {"order": "spins opposed in 1/3 of the Pu–Pu pairs at 4.32 Å and 1/6 at 7.93 Å", "energy_meV_per_magnetic_atom": 18.8}, {"order": "spins opposed in 1/3 of the Pu–Pu pairs at 4.32 Å and 1/3 at 7.93 Å", "energy_meV_per_magnetic_atom": 18.8}]}, "ground_state": {"method": "r²SCAN+rVV10", "program": "dft", "energy_above_hull_meV_per_atom": 0}, "notes_on_the_results": {"notes": ["By their coarse meshes of k-points, the list's energies can be several meV off.", "The magnetic order is undecided, since the lowest states are too close to rank with confidence. One of them has opposed spins and no net moment, and the values are for another.", "This is the lowest state found from six collinear starts. The list's distances and energies, per Pu, are from rougher runs with fewer k-points, on the structure relaxed from parallel spins. With the full k-points, and relaxed only where that promised a gain, the best other state lies 0.5 meV per Pu higher. The list leaves out further states, from +30 up.", "The ground state's Fermi level lies less than 0.1 eV above a gap of about 0.5 eV, with 1 electron between them for every 16 atoms. It is a half-metal, with its gap in the minority spin. DFT can miss strong correlation in the 5f bands of plutonium, so the real states at the Fermi level may be quite different."]}}